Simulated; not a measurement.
{"conductor": "Mo3Si (A15)", "space_group": "Pm-3n (223)", "shape": "a free-standing wire along [111]", "atoms_in_the_bare_cut's_repeat": "Mo6Si2", "nominal_diameter_nm_at_r²SCAN's_lattice": 0.42, "series": ["The wires of Mo3Si (A15) along [111]"], "about": "The ballistic conductance counts the channels that are open along the current, with the atoms at rest. It's the most that this perfect periodic structure could pass, with ideal contacts, and isn't a resistivity: a real line conducts far less once it's longer than a mean free path, and roughness can scatter its surface's states most.", "method": "Plane-wave PAW DFT in VASP, in r²SCAN, PBEsol, RPBE and PBEsol+SOC, at 450 eV, with the datasets Si and Mo_pv, about 11 Å of vacuum and no dipole correction. The structure is r²SCAN's, and in PBEsol and RPBE it's scaled evenly to that method's own bulk volume, without being relaxed again. PBEsol+SOC adds spin–orbit coupling to PBEsol's converged potential, without further self-consistency. The self-consistent run, which gives the work function, has a Gaussian smearing of 0.06 eV, and k-points that span 60 Å or more. In its fixed potential we took the bands and their slopes at 32 k-points in r²SCAN, on a mesh that is 4 times as fine near the Fermi level. Our own script then continued each level linearly across its cell of that mesh, found the chemical potential at 300 K, and averaged the number of open channels over the electrons' energies. The bulk's values are calculated likewise, along the same direction. The nominal diameter and cross-section are those of a cylinder that holds the conductor's atoms at the bulk's mean volume for an atom. The excess energy is at 0 K, over as much of the bulk crystal as its atoms make. 1 fΩ m² is 10⁻¹⁵ Ω m², and one quantum is 77.5 µS.", "structure_found_by": "Of the round cuts of about this diameter through the crystal, we took the one that breaks the fewest bonds for its girth and keeps near the formula, by a count of bonds and not by DFT. It keeps r²SCAN's bulk lattice along its axis, in the shortest repeat. PBEsol relaxed all its atoms, both as cut and from a shaken start with no symmetry. The shaken one ended no lower, to within 5 meV, so r²SCAN then relaxed the other. Longer repeats and other packings weren't searched, so it needn't be the lowest form, and a real wire might reconstruct or break up. r²SCAN's relaxation has 0.1 eV of smearing, and k-points that span 80 Å or more. With those it also tried a start with parallel moments and one with mixed signs. No moment of 0.1 μB stayed that lowers the cell by 3 meV, so the final runs start with no spin. r²SCAN was also searched again with its final run's settings, from parallel and mixed moments, and the lowest settled state is taken if it's over 3 meV lower, in that method alone and with no further relaxation.", "tests": "Our sums gave free electrons' exact conductance within 1% in one, two and three dimensions, but they can miscount at a node or a small gap, usually upwards, unless the mesh there is very fine. Several metals' bulk conductances are within about 1% of those that a second code, our DFT code, gave by another method, and CoSi's and CuAl2's within 3%. A finer mesh moved most tested bulks' by at most about 1%. In six wires, of Cu, Ru, Mo, NiAl, CoSi and NbAs, a cutoff of 600 eV, 5 Å more vacuum or denser k-points in the self-consistent run moved r²SCAN's conductance by at most 1.3%, its excess energy by 0.2% and its work function by 0.09 eV (2%). Two other settings matter more. ", "lab_check": "The conductance hasn't been checked against measurements. The work functions missed our check, on 24 clean faces of ten elements, in films of 1.5 nm or more, against Derry, Kern and Worth's recommended values (as arXiv:1902.07811 quotes them). On average r²SCAN's were 0.28 eV (5.9%) off, PBEsol's 0.20 eV (4.2%) and RPBE's 0.41 eV (8.7%), mostly too low, where our mark was 5%. Their changes between faces were 38 to 43% off, against a mark of 35%, though about 89% had the right sign.", "doubts": ["Some of these results are doubtful; see the notes after them."], "results": {"r²SCAN": {"ballistic_conductance_along": {"[111]": {"in_quanta_of_2e2_over_h": 0.0, "per_area_of_the_cross_section_per_fOhm_m2": 0.0, "the_bulk's_per_fOhm_m2": 0.781, "over_the_bulk's": 0.0, "quanta_with_the_chemical_potential_shifted_by_eV": {"-0.2": 0.0229, "-0.1": 0.0005, "+0.1": 0.0009, "+0.2": 0.0397}, "conductivity_over_the_bulk's_if_all_states_had_one_lifetime": 0.0}}, "gap_eV": 0.58, "density_of_states_at_the_chemical_potential_per_eV_and_atom_of_the_conductor": 0.0, "the_bulk's_density_of_states": 0.44, "work_function_eV": 3.92, "excess_energy_eV_per_atom": 2.424, "excess_energy_per_nominal_surface_J_m2": 2.79}, "PBEsol": {"lengths_scaled_by": 0.9942, "ballistic_conductance_along": {"[111]": {"in_quanta_of_2e2_over_h": 0.0002, "per_area_of_the_cross_section_per_fOhm_m2": 0.0001, "the_bulk's_per_fOhm_m2": 0.772, "over_the_bulk's": 0.0001, "quanta_with_the_chemical_potential_shifted_by_eV": {"-0.2": 0.118, "-0.1": 0.0028, "+0.1": 0.0048, "+0.2": 0.189}, "conductivity_over_the_bulk's_if_all_states_had_one_lifetime": 0.0}}, "gap_eV": 0.49, "density_of_states_at_the_chemical_potential_per_eV_and_atom_of_the_conductor": 0.0003, "the_bulk's_density_of_states": 0.448, "work_function_eV": 4.07, "excess_energy_eV_per_atom": 2.557, "excess_energy_per_nominal_surface_J_m2": 2.97}, "RPBE": {"lengths_scaled_by": 1.0074, "ballistic_conductance_along": {"[111]": {"in_quanta_of_2e2_over_h": 0.0001, "per_area_of_the_cross_section_per_fOhm_m2": 0.0001, "the_bulk's_per_fOhm_m2": 0.765, "over_the_bulk's": 0.0001, "quanta_with_the_chemical_potential_shifted_by_eV": {"-0.2": 0.101, "-0.1": 0.0023, "+0.1": 0.0043, "+0.2": 0.172}, "conductivity_over_the_bulk's_if_all_states_had_one_lifetime": 0.0}}, "gap_eV": 0.5, "density_of_states_at_the_chemical_potential_per_eV_and_atom_of_the_conductor": 0.0003, "the_bulk's_density_of_states": 0.475, "work_function_eV": 3.88, "excess_energy_eV_per_atom": 2.092, "excess_energy_per_nominal_surface_J_m2": 2.37}, "PBEsol+SOC": {"lengths_scaled_by": 0.9942, "ballistic_conductance_along": {"[111]": {"in_quanta_of_2e2_over_h": 0.0002, "per_area_of_the_cross_section_per_fOhm_m2": 0.0001, "the_bulk's_per_fOhm_m2": 0.765, "over_the_bulk's": 0.0001, "quanta_with_the_chemical_potential_shifted_by_eV": {"-0.2": 0.128, "-0.1": 0.003, "+0.1": 0.0054, "+0.2": 0.207}, "conductivity_over_the_bulk's_if_all_states_had_one_lifetime": 0.0}}, "gap_eV": 0.49, "density_of_states_at_the_chemical_potential_per_eV_and_atom_of_the_conductor": 0.0003, "the_bulk's_density_of_states": 0.446}}, "agreement_on_the_conductance_per_area": {"[111]": {"range_across_methods_as_percent_of_their_mean": 119, "it_is": "below the bulk's in every method"}}, "inside_the_wire": {"about": "In r²SCAN.", "a_bond_joins_atoms_of_the_ideal_cut_within_A": 3.28, "percent_of_the_bulk's_bonds_lost": 63, "mean_change_in_a_bond's_length_percent": -1.5, "widest_distance_across_between_nuclei_A": 2.6, "percent_of_atoms_that_lost_a_bond": 100}, "structure_in_r²SCAN": {"repeat_A": [[8.4682, 0.0, 0.0]], "currents'_directions": {"[111]": [1.0, 0.0, 0.0]}, "atoms_A": [["Mo", 6.778, 4.641, 6.203], ["Si", -0.176, 2.813, 5.243], ["Si", 4.058, 4.447, 5.213], ["Mo", 2.544, 2.655, 6.24], ["Mo", 1.337, 4.642, 6.203], ["Mo", -0.176, 3.584, 7.618], ["Mo", 4.058, 3.764, 7.615], ["Mo", 5.571, 2.654, 6.24]]}, "notes_on_the_results": {"doubts": ["An atom moved by 1.1 Å from the ideal cut, so this has partly rebuilt itself, and may no longer have the named faces or the crystal's packing.", "In r²SCAN, PBEsol, RPBE and PBEsol+SOC it has a gap, so only thermal carriers conduct, and their number is very unsure, as these functionals usually underestimate gaps. The work function is then counted from within that gap."]}, "run_times": ["r²SCAN relaxation of a bulk crystal, in VASP, 2 runs (8 atoms): 49 to 105 s each on 16 vCPUs (AMD EPYC, Intel Xeon).", "r²SCAN bands of a bulk crystal, in VASP (8 atoms): 217 s on 32 vCPUs (Intel Xeon).", "PBEsol relaxation of a bulk crystal, in VASP, 2 runs (8 atoms): 30 to 57 s each on 16 vCPUs (AMD EPYC).", "PBEsol bands of a bulk crystal, in VASP (8 atoms): 180 s on 32 vCPUs (AMD EPYC).", "RPBE relaxation of a bulk crystal, in VASP, 2 runs (8 atoms): 27 to 67 s each on 16 vCPUs (AMD EPYC).", "RPBE bands of a bulk crystal, in VASP (8 atoms): 150 s on 32 vCPUs (AMD EPYC).", "PBEsol bands with spin–orbit coupling of a bulk crystal, in VASP (8 atoms): 660 s on 32 vCPUs (AMD EPYC).", "PBEsol relaxation of a wire, in VASP, which ended unfinished, 4 runs (8 atoms): 210 to 377 s each on 32 vCPUs (AMD EPYC, Intel Xeon).", "PBEsol relaxation of a wire, in VASP, 2 runs (8 atoms): 132 to 343 s each on 32 vCPUs (AMD EPYC).", "r²SCAN relaxation of a wire, in VASP (8 atoms): 229 s on 32 vCPUs (AMD EPYC).", "r²SCAN single point of a wire, in VASP, 4 runs (8 atoms): 111 to 407 s each on 32 vCPUs (AMD EPYC, Intel Xeon).", "r²SCAN bands of a wire, in VASP (8 atoms): 331 s on 32 vCPUs (Intel Xeon).", "r²SCAN single point of a bulk crystal, in VASP (8 atoms): 212 s on 16 vCPUs (AMD EPYC).", "PBEsol bands of a wire, in VASP (8 atoms): 221 s on 32 vCPUs (AMD EPYC).", "PBEsol single point of a bulk crystal, in VASP (8 atoms): 111 s on 16 vCPUs (AMD EPYC).", "RPBE bands of a wire, in VASP (8 atoms): 255 s on 32 vCPUs (AMD EPYC).", "RPBE single point of a bulk crystal, in VASP (8 atoms): 77 s on 16 vCPUs (AMD EPYC).", "PBEsol bands with spin–orbit coupling of a wire, in VASP (8 atoms): 975 s on 32 vCPUs (AMD EPYC)."]}